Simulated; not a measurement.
{"formula": "Ca4AlP", "space_group": "P2/c", "property": "optical response and colour of a metal", "method": {"name": "r²SCAN", "program": "dft", "known_error": "In our tests on 21 metals, its reflectance near 633 nm missed the measured one by 4 percentage points in the median, but by 19 to 28 in copper, TiN and AuAl₂, and in an earlier test by 38 in VN."}, "notes": ["The spectrum is that of independent particles, without local fields or spin–orbit coupling. The free electrons' damping isn't calculated, but taken as 0.1 eV. The transitions between bands are smeared by 0.1 eV, and their lifetimes, which would smooth peaks and dips, are left out.", "A reflectance is a flat surface's at normal incidence, and the colour is that of its mirror reflection in daylight. They and ε are means over polarisations. The film is free-standing and has that mean ε, and the sunlight is AM1.5G. The sphere is far smaller than the wavelength, and a value for a range is a mean over photon energy. The dip is the lowest clear local minimum from 390 to 750 nm, and its place is only rough.", "The lowest plasmon is taken as the first energy at which ε₁ rises through zero with an ε₂ under 2, or under 5 if that zero is sharp. The strongest peak of energy loss can lie far higher. Over 8 eV ε₁ often grazes zero, so the plasmon can be many eV wide, and another zero could have counted. Its energy hasn't been tested against measurement."], "structure": {"cell": {"a": 7.188, "b": 7.525, "c": 7.495, "beta": 97.33}, "sites": [["Ca", "4g", 0.2288, 0.0761, 0.0995], ["Ca", "4g", 0.2535, 0.4499, 0.4973], ["Al", "2e", 0, 0.757, 0.25], ["P", "2f", 0.5, 0.3227, 0.25]], "relaxed_in": "r²SCAN", "starting_structure": "a calculated one from the Open Quantum Materials Database"}, "values": {"unscreened_plasma_energy_of_free_electrons_eV": 1.23, "least_unscreened_plasma_energy_over_polarisations_eV": 0.52, "polarisation_of_plasmon_and_onset": "in the direction in which the crystal conducts best", "lowest_plasmon_eV": 10.73, "interband_onset_eV": null, "reflectance_percent": {"450 nm": 27, "550 nm": 33, "633 nm": 41, "650 nm": 42}, "permittivity_at_633_nm": {"ε1": -0.01, "ε2": 7.8}, "dip_in_reflectance": {"wavelength_nm": 460, "reflectance_percent": 26}, "interband_ε2": {"0.5 eV": 6.4, "0.75 eV": 10, "1 eV": 18, "1.25 eV": 20, "1.5 eV": 16, "2 eV": 7.7, "3 eV": 6.5, "5 eV": 3.7}, "plasmonic_quality_−ε1/ε2_at_633_nm": 0.0, "colour_CIELAB": {"L*": 65, "a*": 6, "b*": 9, "C*": 11}, "sunlight_absorbed_by_an_opaque_piece_percent": 59, "daylight_through_a_10_nm_film_percent": 52, "width_of_hyperbolic_range_eV": 0.0, "absorption_of_a_small_sphere_in_water_um2_per_um3": {"400 to 700 nm": 25, "700 to 1350 nm": 7.5}, "mean_interband_ε2_from_800_to_2500_nm": 15}, "ground_state": {"method": "r²SCAN", "program": "dft", "energy_above_hull_meV_per_atom": 84, "magnetic_order": "none"}, "notes_on_the_results": {"notes": ["The free electrons' plasma energy is 1.23 eV (1.5 along c, 1.5 along b and 0.5 perpendicular to the bc plane). The plasmon is given for light polarised in the direction in which the crystal conducts best. That polarisation's ε₁ first rises through zero at 0.31 eV, but with an ε₂ of 10 that is too damped to count as a plasmon. The lowest zero that is sharp, or has little loss, is the plasmon at 10.73 eV.", "Up to 8 eV, the mean ε₂ of the transitions between bands has local peaks of 20 at 1.2 eV and 7.3 at 3.4 eV. For light polarised in the direction in which the crystal conducts best, the ε₂ of the transitions between bands is already over 1 at 0.3 eV, the lowest energy that is looked at, so no onset is given. A clear window, in which it stays under 1 just above the plasmon, is looked for only where the plasmon lies under 5 eV.", "At 633 nm, by axis, ε is −3.2 + 6.9i along b, −1.4 + 7.9i along c and 4.5 + 8.7i perpendicular to the bc plane. Depending on the polarisation, the reflectance runs from 34 to 49%, a contrast of 15 points.", "Between 0.5 and 5 eV, a small sphere of it in water absorbs with its most prominent peak at 2.23 eV, where its cross-section for each volume is 28 μm² per μm³ and ε is −0.24 + 4.6i for the polarisation that absorbs most. By 5 eV that cross-section has risen further, to 75. The sphere's plasmon needs ε₁ near −3.5 and a small ε₂.", "From 4.79 eV to 5.89 eV, ε₁ is negative for one polarisation and positive for another, and that is the widest of several such stretches. But to count as hyperbolic it has to be larger in size than ε₂ in both, and no such range is 0.05 eV wide. Within that stretch it comes nearest at 5.28 eV, where ε is −0.39 + 4.0i at 25° from c and 0.69 + 3.4i at 18° from a."]}, "run_times": {"this_property": ["r²SCAN single point with independent-particle optics (12 atoms, 150 k-points, 75-point k-mesh for the optics, 196 bands, k·p interpolation between the k-points): 69 s on 16 vCPUs (Intel Xeon)."]}}